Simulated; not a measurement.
{"formula": "LaCuTeS", "space_group": "P2_1/c", "property": "surface energy and band edges", "of": {"face": "(1 1 -1)", "termination": "Te, with Cu at 0.33 Å beneath it as cut"}, "method": {"name": "r²SCAN on a slab, with HSE06 for the band edges that are marked so", "program": "dft", "known_error": "In our tests on ten faces, ionisation energies were on average 0.4 eV off in HSE06 and 0.8 in r²SCAN, and up to 1.1 and 1.7 too low (MgO), and seven faces' affinities 0.3 and 0.4 eV off on average, and up to 0.9 and 1.2; the surface energy is untested."}, "notes": ["Those differ slightly, which adds to the error of any difference between the runs, and can by itself fail a check.", "The slab is bare and stoichiometric. A learned potential (PET-OMat) chose its cut and starting positions, from which r²SCAN relaxed it, with its middle held. A reconstruction may have been missed.", "The remaining notes are on the crystal's structure and ground state.", "r²SCAN puts Cu's and Ag's filled d levels too high, so such a compound's gap is typically 0.6 to 1.1 eV too narrow, and can close.", "With spin–orbit coupling a gap in r²SCAN is usually too narrow, so it needn't be nearer the real one than the gap without."], "caution": "Some of these results are doubtful; see the notes after them.", "structure": {"cell": {"a": 6.514, "b": 7.792, "c": 7.512, "beta": 94.69}, "sites": [["La", "4e", 0.1428, 0.0292, 0.2765], ["Cu", "4e", 0.4289, 0.6541, 0.4564], ["Te", "4e", 0.3805, 0.1088, 0.7228], ["S", "4e", 0.0948, 0.7277, 0.4999]], "relaxed_in": "r²SCAN", "starting_structure": "a measured one from the Crystallography Open Database", "slab": {"atoms": 80, "thickness_A": 21.4, "surface_cell": {"a": 9.53, "b": 10.16, "gamma": 113.4}}}, "values": {"surface_energy_J_per_m2": 0.49, "ionisation_energy_eV": 4.74, "electron_affinity_eV": 4.05, "ionisation_energy_hse06_eV": 5.1, "electron_affinity_hse06_eV": 4.03, "gap_at_face_eV": 0.68, "tensile_surface_stress_averaged_over_directions_N_per_m": 0.4, "outer_atoms_move_out_from_slab_middle_A": {"Te": 0.14}}, "ground_state": {"method": "r²SCAN", "program": "dft", "energy_above_hull_meV_per_atom": 0, "magnetic_order": "none"}, "notes_on_the_results": {"notes": ["Relaxing forms new Cu–S bonds of 2.27 Å in place of severed ones.", "It moves Cu atoms by up to 2.1 Å, so the values are of a face that has rearranged, and may no longer end as it was cut.", "The cut breaks 6.8 La–Te (3.26 to 3.57 Å), 4.5 Cu–Te (2.64 to 2.70 Å), 4.5 La–S (2.92 to 3.04 Å) and 2.3 Cu–S (2.30 Å) bonds per nm², besides 4.5 La–Cu (3.47 to 3.55 Å), 2.3 Cu–Cu (2.64 Å) and 2.3 La–La (4.00 Å) contacts, for the two new faces together.", "The values leave out spin–orbit coupling, which takes the crystal's gap from 0.68 to 0.54 eV, and can move both band edges."]}, "run_times": {"this_property": ["The learned potential PET-OMat, first guess at the structure, which DFT may not use (16 atoms): 11 s on 4 vCPUs (AMD EPYC).", "The learned potential PET-OMat, screening and relaxations of candidate slabs, 3 runs (at most 128 atoms): from 73 s (1 face) to 7.6 min (14 faces) on 16 vCPUs (AMD EPYC), summing to 10 min.", "r²SCAN relaxation in a fixed cell, 10 runs (cell with vacuum): from 36 s (32 atoms, 12 k-points, 5 steps) to 2.3 min (80 atoms, 9 k-points, 7 steps) on 16 vCPUs (AMD EPYC), summing to 9.4 min.", "r²SCAN single point, 16 runs: from 9 s (16 atoms, 100 k-points) to 66 s (80 atoms, 9 k-points, cell with vacuum) on 16 vCPUs (AMD EPYC), summing to 7.2 min.", "r²SCAN single point, 2 runs: 35 s (16 atoms, 72 k-points) and 41 s (32 atoms, 9 k-points, cell with vacuum) on 4 vCPUs (AMD EPYC).", "r²SCAN single point with band energies, 5 runs (cell with vacuum): from 58 s (48 atoms, 15 k-points, bands at 17 k-points) to 3.0 min (80 atoms, 9 k-points, bands at 14 k-points) on 16 vCPUs (AMD EPYC), summing to 8.3 min.", "r²SCAN single point with band energies, 2 runs (16 atoms, bands at 1 k-point): 26 s (48 k-points) and 26 s (54 k-points) on 4 vCPUs (AMD EPYC).", "HSE06 single point (16 atoms, 48 k-points): 30 s on 32 vCPUs (AMD EPYC).", "HSE06 single point (16 atoms, 48 k-points): 2.9 min on 32 vCPUs (AMD EPYC).", "HSE06 single point, 5 runs (cell with vacuum): from 76 s (32 atoms, 9 k-points) to 2.2 min (32 atoms, 6 k-points) on 16 vCPUs (AMD EPYC), summing to 9.3 min.", "Together these used 14 vCPU-hours.", "These runs were for 5 cuts of its faces together."]}}